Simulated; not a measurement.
{"formula": "CaGaN", "space_group": "P4/nmm", "property": "vacancy", "of": {"defect": "Ga vacancy", "charge": 0}, "method": {"name": "r²SCAN supercell, relaxed in a fixed cell", "program": "dft", "known_error": "In 25 pure metals the vacancy's energy was 0.3 eV from the measured one on average and up to 1.1 eV off; no alloy or metallic compound was checked, and of magnetic compounds only two oxides, whose O vacancies were 0.3 and 0.9 eV too high."}, "notes": ["It is in a supercell of 48 atoms that repeats every 10.1 Å.", "Its cell was run without spin, so no moment was looked for.", "In the compound the chemical potential of Ga is at most its element's, and wherever it is lower, the vacancy costs less by as much."], "structure": {"origin_choice": 2, "cell": {"a": 3.562, "c": 7.503}, "sites": [["Ca", "2c", 0.25, 0.25, 0.1488], ["Ga", "2c", 0.25, 0.25, 0.5822], ["N", "2c", 0.25, 0.25, 0.8276]], "relaxed_in": "r²SCAN", "starting_structure": "a measured one from the Crystallography Open Database"}, "values": {"formation_energy_with_its_atom_put_in_its_element_eV": 2.68, "the_same_with_no_atom_moved_eV": 3.15, "element_as": "α-Ga (space group Cmce)", "change_of_net_moment_muB": null}, "ground_state": {"method": "r²SCAN", "program": "dft", "energy_above_hull_meV_per_atom": 0, "magnetic_order": "none"}, "notes_on_the_results": {"notes": ["Relaxing moves the nearest atom, N, by 0.25 Å outwards.", "A learned potential (PET-OMat) gave DFT its first guess, and found no other low minimum by pushing the atoms around this vacancy."]}, "run_times": {"this_property": ["The learned potential PET-OMat, relaxations of a supercell with a vacancy (47 atoms, 1 defect position): 40 s on 16 vCPUs (AMD EPYC).", "r²SCAN relaxation in a fixed cell, 2 runs (3×3×3 k-mesh): 16 s (47 atoms, 6 steps) and 27 s (48 atoms, 4 steps) on 16 vCPUs (AMD EPYC).", "r²SCAN single point, 3 runs: from 5 s (6 atoms, 216 k-points) to 43 s (47 atoms, 3×3×3 k-mesh) on 4 vCPUs (AMD EPYC), summing to 60 s.", "r²SCAN single point (47 atoms, 200 k-points): 60 s on 16 vCPUs (AMD EPYC).", "Together these used 42 vCPU-minutes.", "Its runs, timed or not, include those on the perfect crystal, but not any shared ones behind its element's energy."]}}